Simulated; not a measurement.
{"formula": "BaClF", "space_group": "P4/nmm", "property": "effective masses", "method": {"name": "r²SCAN without spin–orbit coupling or phonons, as the bare bands' conductivity masses, averaged over each edge's carriers at 300 K", "program": "The DFT code and BoltzTraP2 26.3.1", "known_error": "We have no test on bands as narrow as its holes', whose masses depend strongly on the functional, and whose real carriers often hop as small polarons, while in our tests the electrons' masses of 12 semiconductors were 8% off HSE06's."}, "notes": ["A carrier's mass is the harmonic mean over directions.", "The distance to the next band is the least at one k-point, among the states within 0.1 eV of the edge.", "The remaining notes are on the crystal's structure and ground state.", "The gap of a halide in r²SCAN is typically 25 to 35% too narrow, by our tests."], "values": {"electron_mass_mₑ": 0.56, "electron_masses_by_direction_mₑ": {"in the ab plane": 0.47, "along c": 0.93}, "electron_density_of_states_mass_mₑ": 0.58, "effective_density_of_conduction_states_at_300_K_per_cm3": 1.1e+19, "conduction_bottom_at": "Γ", "distance_to_the_next_conduction_band_eV": 0.98, "hole_mass_mₑ": 3.1, "hole_masses_by_direction_mₑ": {"in the ab plane": 3.6, "along c": 2.4}, "hole_density_of_states_mass_mₑ": 3.3, "effective_density_of_valence_states_at_300_K_per_cm3": 1.5e+20, "valence_top_at": "Γ", "distance_to_the_next_valence_band_eV": 0.0}, "structure": {"origin_choice": 2, "cell": {"a": 4.405, "c": 7.239}, "sites": [["Ba", "2c", 0.25, 0.25, 0.2039], ["Cl", "2c", 0.25, 0.25, 0.6495], ["F", "2a", 0.75, 0.25, 0]], "relaxed_in": "r²SCAN", "starting_structure": "a calculated one from the Open Quantum Materials Database"}, "ground_state": {"method": "r²SCAN", "program": "dft", "energy_above_hull_meV_per_atom": 0, "magnetic_order": "none"}, "notes_on_the_results": {"notes": ["The remaining notes are on the crystal's structure and ground state.", "The crystal's relaxation began in space group P2_1/m with 6 atoms in the primitive cell, and ended within 0.03 Å of the higher symmetry of space group P4/nmm."]}, "run_times": {"this_property": ["r²SCAN single point with band energies, 4 runs (6 atoms, 64 k-points): from 5 s (bands at 4 k-points) to 17 s (bands at 185 k-points) on 4 vCPUs (Intel Xeon), summing to 42 s.", "r²SCAN single point with band energies, 2 runs (6 atoms, 64 k-points, bands at 320 k-points): 6 to 11 s each on 16 vCPUs (Intel Xeon).", "BoltzTraP2, band interpolation and Boltzmann transport (6 atoms, 5 bands, 393 irreducible k-points): 25 s on 4 vCPUs (AMD EPYC).", "Together these used 9.0 vCPU-minutes."]}}